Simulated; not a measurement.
{"formula": "RaAtF", "space_group": "P4/nmm", "property": "spin–orbit splittings at the band edges", "method": {"name": "r²SCAN with spin–orbit coupling", "program": "dft", "known_error": "In our tests on 11 semiconductors with no atom heavier than tellurium, r²SCAN's split-off energies were typically 5% under the measured ones (in Carrier and Wei, arXiv:cond-mat/0403409), while its gaps are usually too narrow, and its spin splittings have had only one test against measurement (Sakano et al., arXiv:1205.3005)."}, "notes": ["The bands, and so the gap, were made self-consistent with spin–orbit coupling, with no atom moved.", "The crystal has an inversion, which with time reversal keeps every level twofold, so no band's spins are split.", "The remaining notes are on the crystal's structure and ground state.", "Nearly all the compounds of At and Ra from which the hull is built are copies of like elements' compounds, so a missing competing phase is likelier than usual.", "Spin–orbit coupling, left out unless a result names it, is strong in At. In our r²SCAN tests it raised four astatides' formation energies by 0.2 eV per At atom, lowered KAtF₄'s by as much, and narrowed the astatides' gaps by up to 0.9 eV.", "The gap in r²SCAN+rVV10 is typically 20 to 30% too narrow, by our tests.", "With spin–orbit coupling a gap in r²SCAN+rVV10 is usually too narrow, so it needn't be nearer the real one than the gap without."], "structure": {"origin_choice": 2, "cell": {"a": 4.852, "c": 8.17}, "sites": [["Ra", "2c", 0.25, 0.25, 0.1632], ["At", "2c", 0.25, 0.25, 0.6523], ["F", "2a", 0.75, 0.25, 0]], "relaxed_in": "r²SCAN+rVV10", "starting_structure": "a guess, made by putting other elements into another crystal's structure, with its cell estimated from like compounds, by learned potentials and a fit to DFT's volumes"}, "values": {"r²SCAN_gap_without_the_coupling_eV": 3.94, "r²SCAN_gap_with_the_coupling_eV": 3.05, "valence_top_at": "Γ", "conduction_bottom_at": "Γ", "valence_spin_splitting_meV": 0, "valence_spin_splitting_coefficient_α_eV_Å": 0, "conduction_spin_splitting_meV": 0, "conduction_spin_splitting_coefficient_α_eV_Å": 0}, "ground_state": {"method": "r²SCAN+rVV10", "program": "dft", "energy_above_hull_meV_per_atom": 0, "magnetic_order": "none"}, "notes_on_the_results": {"notes": ["Without the coupling, the valence edge at Γ has three levels within 275 meV. With it, the second pair of levels there lies 253 meV lower than the first, and the third 1.04 eV lower. The closest fit to one threefold level has a split-off energy of 885 meV. That doesn't count as a value, since without the coupling another level lies 842 meV lower, and the coupling here may be strong enough to mingle the two.", "Without the coupling, the conduction edge isn't a threefold level that lies clear of the other bands, so it gets no split-off energy."]}, "run_times": {"this_property": ["r²SCAN single point, 2 runs (6 atoms): 8 s (75 k-points) and 14 s (192 k-points) on 4 vCPUs (Intel Xeon).", "r²SCAN single point with band energies, 2 runs (6 atoms, 75 k-points): 11 s (bands at 3 k-points) and 26 s (bands at 58 k-points) on 4 vCPUs (Intel Xeon).", "r²SCAN+SOC single point with band energies (6 atoms, 75 k-points, with a search for the band edges over many further k-points): 54 s on 16 vCPUs (Intel Xeon).", "Together these used 18 vCPU-minutes."]}}